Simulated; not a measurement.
{"material": "amorphous Zn₇₄Ge₂₆ oxide", "family": "amorphous oxide semiconductors", "design": {"base": "Zn", "second": "Ge", "second_percent": 26, "third": null, "third_percent": 0, "fourth": null, "fourth_percent": 0}, "nominal_atomic_percent": {"Ge": 11.5, "O": 55.75, "Zn": 32.74}, "method": "One cell of this glass, which learned potentials quenched from the melt and DFT then relaxed. One cell's values scatter about the glass's. Springs kept the hot anions from pairing. So fast a quench leaves more disorder than a real glass has, and the composition may really crystallise or unmix. VASP then calculated the cells in r²SCAN+rVV10 at one k-point, without spin. A cell counts as relaxed if no force is over 0.15 eV/Å. A learned potential proposes how the ions follow a strain or a field, and directions in which it slides are pinned. That can leave one cell's modulus a fifth too high. The moduli are Voigt's averages, an upper bound. Neighbours are counted within 1.32 times the cation's usual distance to its three nearest anions, and their means are over the cations. The mean bond length averages each kind of bond's median. The formation energy is from the elements' crystals and molecules, whose runs had their own cutoff and k-meshes, with no correction. The electrons' responses are plain r²SCAN's. ε∞ is from our DFT code, by perturbation theory on a 3×3×3 mesh, with the cells as VASP had relaxed them. The ions' part of κ is VASP's, with Born charges from a finite field at one k-point. The spectrum is VASP's, of independent electrons on a 3×3×3 mesh, with the empty bands raised by HSE06's shift. Tauc's line is fitted where α is 30,000 to 200,000 per cm, and no gap is given where it ends well below the cells' lowest transitions. The index is at 633 nm, from our DFT code's ε∞, with that spectrum's dispersion.", "check_against_measurements": {"summary": "Against measurements on dense films and bulk glasses of oxides and oxynitrides, this method's mean error, and its root-mean-square error in a change, were: density 1% low and 5% (45 cases); Young's modulus 18% low and 21% (29 cases); index 1% high and 3% (34 cases); dielectric constant κ 3% low and 37% (76 cases); Tauc gap 13% low and 23% (31 cases, and 1 with no value). Over amorphous materials of all sorts, they were 1% high and 2% for 50 bond lengths, and 1% high and 13% for 53 coordination numbers. No formation energy or thermal conductivity was compared. Those cases had ε∞ from VASP's finite field at one k-point, so the index and κ with our DFT code's ε∞ haven't been compared with measurements.", "properties": {"density": {"bar": "met", "least_change_taken_as_resolved": "12%"}, "Young's modulus": {"bar": "missed, with an error in a change of 21% (23% among films), against a bar of 11% and 64% for predicting no change", "least_change_taken_as_resolved": "26%"}, "refractive index": {"bar": "missed, with an error in a change of 4.1% among films, against a bar of 3.5% and 19% for predicting no change", "least_change_taken_as_resolved": "7%"}, "dielectric constant κ": {"bar": "missed, with an error in a change of 37% (45% among films), against a bar of 15% and 90% for predicting no change", "least_change_taken_as_resolved": "57%"}, "mean bond length": {"bar": "missed, with an error in a change of 2.7% among films, against a bar of 2% and 22% for predicting no change", "least_change_taken_as_resolved": "4%"}, "mean coordination number": {"bar": "missed, with an error in a change of 13% (15% among films), against a bar of 10% and 69% for predicting no change", "least_change_taken_as_resolved": "17%"}}}, "atoms_in_the_cell": {"Ge": 11, "O": 54, "Zn": 32}, "density_g_per_cm3": 4.961, "youngs_modulus_gpa": 80.521, "mean_coordination": 4.14, "mean_bond_length_angstrom": 1.926, "formation_energy_ev_per_atom": -1.634, "static_dielectric_constant": 11.305, "refractive_index": 1.944, "bulk_modulus_gpa": 88.087, "shear_modulus_gpa": 29.875, "electronic_dielectric_constant": 3.624, "hse06_gap_between_levels_at_gamma_ev": 2.448, "failures": [], "structure_from_the_learned_potential": {"cubic_cell_side_angstrom": 10.816, "positions_angstrom": {"Ge": [[1.349, 0.862, 3.866], [6.831, 6.446, 4.536], [1.816, 3.983, 4.076], [0.358, 0.27, 0.659], [3.769, 3.939, 7.607], [0.135, 10.657, 8.345], [8.676, 7.217, 0.019], [4.993, 0.539, 0.352], [0.009, 5.81, 1.955], [7.284, 4.614, 9.695], [7.944, 10.282, 7.506]], "O": [[0.61, 3.974, 5.377], [0.61, 10.078, 9.923], [2.969, 8.229, 6.288], [4.055, 4.408, 1.788], [6.738, 0.191, 8.502], [4.369, 0.104, 6.5], [5.194, 9.72, 0.991], [4.988, 8.258, 8.569], [1.138, 1.228, 8.081], [0.481, 4.33, 8.304], [3.42, 7.646, 3.5], [8.062, 7.675, 4.772], [9.666, 7.315, 1.481], [0.306, 1.107, 5.264], [5.353, 2.324, 4.222], [4.609, 7.065, 0.941], [2.417, 2.32, 3.787], [5.655, 6.65, 5.844], [0.277, 1.016, 2.47], [7.467, 8.463, 10.776], [9.853, 7.13, 9.548], [2.981, 2.888, 6.442], [10.814, 6.804, 6.396], [8.733, 2.447, 3.712], [2.421, 10.34, 3.97], [9.893, 5.593, 3.443], [8.39, 10.105, 2.753], [0.195, 8.529, 4.116], [1.425, 6.855, 1.736], [0.053, 9.353, 7.24], [1.042, 4.229, 2.508], [1.905, 7.14, 9.494], [7.5, 4.808, 4.885], [3.147, 5.565, 7.271], [4.092, 1.796, 1.13], [5.407, 3.42, 7.202], [3.247, 3.366, 9.202], [5.581, 9.33, 4.023], [9.264, 0.418, 8.345], [4.079, 0.35, 9.665], [8.293, 3.198, 9.416], [7.267, 5.54, 8.187], [10.663, 4.87, 0.428], [6.722, 0.954, 0.474], [7.814, 5.693, 0.196], [8.07, 10.755, 5.819], [6.227, 6.449, 2.932], [9.461, 0.747, 0.498], [0.787, 9.507, 1.455], [3.033, 5.142, 4.29], [1.354, 1.655, 0.132], [7.965, 8.532, 7.609], [5.821, 4.246, 10.514], [8.834, 3.131, 6.428]], "Zn": [[6.394, 7.295, 7.565], [4.04, 9.662, 5.114], [9.878, 7.054, 4.712], [4.663, 1.851, 5.939], [7.105, 4.166, 6.742], [9.755, 7.731, 7.72], [3.18, 7.493, 8.123], [5.753, 5.522, 1.269], [7.254, 9.961, 1.192], [2.566, 1.522, 9.375], [4.205, 2.753, 2.817], [1.257, 8.205, 0.055], [4.072, 3.534, 0.081], [9.507, 4.113, 4.673], [1.144, 8.546, 5.851], [1.18, 5.368, 6.821], [9.673, 3.498, 8.103], [7.991, 1.268, 9.858], [3.731, 6.706, 5.262], [9.035, 1.141, 2.372], [1.168, 2.347, 6.539], [3.211, 6.099, 2.256], [7.382, 9.552, 4.419], [0.582, 5.739, 9.611], [1.863, 8.622, 3.042], [4.934, 10.257, 8.146], [5.345, 8.19, 10.454], [6.982, 3.046, 4.035], [9.185, 1.448, 5.432], [0.776, 3.248, 0.857], [5.062, 8.218, 2.561], [9.927, 8.967, 2.574]]}}, "structure_relaxed_by_dft": {"cubic_cell_side_angstrom": 10.792, "positions_angstrom": {"Ge": [[1.345, 0.855, 3.853], [6.822, 6.441, 4.524], [1.826, 3.97, 4.076], [0.357, 0.267, 0.655], [3.777, 3.936, 7.592], [0.137, 10.636, 8.315], [8.652, 7.211, 0.018], [4.961, 0.536, 0.357], [0.001, 5.796, 1.949], [7.275, 4.597, 9.677], [7.921, 10.265, 7.505]], "O": [[0.609, 3.977, 5.367], [0.601, 10.042, 9.894], [2.962, 8.217, 6.281], [4.055, 4.392, 1.791], [6.709, 0.189, 8.508], [4.33, 0.098, 6.483], [5.173, 9.69, 0.997], [4.982, 8.229, 8.547], [1.145, 1.227, 8.05], [0.505, 4.292, 8.281], [3.415, 7.632, 3.496], [8.053, 7.67, 4.78], [9.644, 7.309, 1.482], [0.301, 1.108, 5.251], [5.351, 2.309, 4.216], [4.592, 7.034, 0.924], [2.42, 2.307, 3.785], [5.642, 6.633, 5.833], [0.277, 1.034, 2.45], [7.442, 8.461, 10.752], [9.847, 7.121, 9.536], [2.979, 2.895, 6.421], [0.009, 6.781, 6.386], [8.712, 2.458, 3.694], [2.421, 10.308, 3.946], [9.856, 5.587, 3.436], [8.37, 10.104, 2.76], [0.191, 8.529, 4.109], [1.425, 6.839, 1.726], [0.039, 9.337, 7.203], [1.043, 4.223, 2.509], [1.895, 7.116, 9.467], [7.495, 4.808, 4.876], [3.164, 5.568, 7.254], [4.033, 1.781, 1.129], [5.414, 3.397, 7.201], [3.229, 3.369, 9.183], [5.571, 9.323, 4.001], [9.244, 0.435, 8.326], [4.052, 0.329, 9.644], [8.289, 3.181, 9.406], [7.274, 5.53, 8.168], [10.627, 4.846, 0.426], [6.688, 0.969, 0.496], [7.79, 5.682, 0.208], [8.027, 10.744, 5.816], [6.228, 6.446, 2.912], [9.425, 0.73, 0.486], [0.789, 9.486, 1.454], [3.052, 5.125, 4.285], [1.338, 1.652, 0.106], [7.955, 8.512, 7.611], [5.803, 4.223, 10.481], [8.822, 3.115, 6.415]], "Zn": [[6.39, 7.278, 7.545], [4.026, 9.622, 5.092], [9.867, 7.042, 4.708], [4.648, 1.84, 5.925], [7.105, 4.149, 6.728], [9.743, 7.705, 7.705], [3.18, 7.474, 8.111], [5.756, 5.501, 1.268], [7.23, 9.946, 1.213], [2.563, 1.521, 9.345], [4.203, 2.732, 2.811], [1.218, 8.186, 0.036], [4.047, 3.534, 0.082], [9.495, 4.1, 4.661], [1.15, 8.547, 5.829], [1.201, 5.359, 6.809], [9.67, 3.459, 8.091], [7.969, 1.262, 9.856], [3.722, 6.689, 5.257], [9.001, 1.167, 2.349], [1.157, 2.363, 6.529], [3.213, 6.087, 2.236], [7.367, 9.542, 4.419], [0.597, 5.7, 9.591], [1.853, 8.591, 3.017], [4.908, 10.221, 8.121], [5.342, 8.173, 10.426], [6.963, 3.072, 4.025], [9.162, 1.435, 5.41], [0.769, 3.223, 0.881], [5.043, 8.206, 2.54], [9.892, 8.958, 2.573]]}}, "run_times": ["r²SCAN response to a field in our DFT code, 3 runs (97 to 102 atoms): 28 to 33 s each on one H100."]}